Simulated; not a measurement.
{"formula": "BaCaV2O7", "space_group": "Pnma", "property": "surface energy and band edges", "of": {"face": "(1 0 1)", "termination": "2 O, with Ca at 0.08 Å beneath it as cut"}, "method": {"name": "r²SCAN on a slab, with HSE06 for the band edges that are marked so", "program": "dft", "known_error": "In our tests on ten faces, ionisation energies were on average 0.4 eV off in HSE06 and 0.8 in r²SCAN, and up to 1.1 and 1.7 too low (MgO), and seven faces' affinities 0.3 and 0.4 eV off on average, and up to 0.9 and 1.2; the surface energy is untested."}, "notes": ["The band edges are the crystal's own, and leave out the face's states in the gap.", "The cut breaks 10.1 Ba–O (2.79 to 3.01 Å) and 8.1 Ca–O (2.43 Å) bonds per nm², for the two new faces together.", "The slab is bare and stoichiometric. A learned potential (PET-OMat) chose its cut and starting positions, from which r²SCAN relaxed it, with its middle held. A reconstruction may have been missed.", "The remaining notes are on the crystal's structure and ground state.", "In our tests on thirteen oxides of pentavalent V, the gap in r²SCAN was from 13% narrower than the measured one to 30% wider, and more often wider."], "caution": "Some of these results are doubtful; see the notes after them.", "structure": {"cell": {"a": 15.481, "b": 5.786, "c": 7.418}, "sites": [["Ba", "4c", 0.2131, 0.25, 0.1376], ["Ca", "4c", 0.4463, 0.25, 0.3854], ["V", "4c", 0.1436, 0.25, 0.6615], ["V", "4c", 0.441, 0.25, 0.8051], ["O", "4c", 0.0369, 0.25, 0.559], ["O", "4c", 0.2237, 0.25, 0.5135], ["O", "4c", 0.3522, 0.25, 0.9261], ["O", "8d", 0.0587, 0.5197, 0.1596], ["O", "8d", 0.1545, 0.0164, 0.7969]], "relaxed_in": "r²SCAN", "starting_structure": "a calculated one from the Materials Project", "slab": {"atoms": 132, "thickness_A": 20.1, "surface_cell": {"a": 5.79, "b": 17.17, "gamma": 90.0}}}, "values": {"surface_energy_J_per_m2": 0.56, "ionisation_energy_eV": 7.26, "electron_affinity_eV": 3.63, "ionisation_energy_hse06_eV": 8.02, "electron_affinity_hse06_eV": 3.17, "gap_at_face_eV": 2.25, "filled_surface_states_above_valence_top_eV": 1.22, "empty_surface_states_below_conduction_bottom_eV": 0.16, "tensile_surface_stress_averaged_over_directions_N_per_m": -0.1, "outer_atoms_move_out_from_slab_middle_A": {"O": 0.02}}, "ground_state": {"method": "r²SCAN", "program": "dft", "energy_above_hull_meV_per_atom": 0, "magnetic_order": "none"}, "notes_on_the_results": {"notes": ["Relaxing moves Ca atoms by up to 1.2 Å, so the values are of a face that has rearranged, and may no longer end as it was cut.", "Another cut of this face gives 0.61 J/m²."]}, "run_times": {"this_property": ["The learned potential PET-OMat, first guess at the structure, which DFT may not use (44 atoms): 10 s on 4 vCPUs (AMD EPYC).", "The learned potential PET-OMat, screening and relaxations of candidate slabs, 4 runs: from 3.4 min (at most 128 atoms, 1 face) to 18 min (at most 200 atoms, 7 faces) on 16 vCPUs (AMD EPYC), summing to 38 min.", "r²SCAN relaxation in a fixed cell, 8 runs (cell with vacuum): from 31 s (44 atoms, 9 k-points, 6 steps) to 87 s (132 atoms, 3 k-points, 9 steps) on 16 vCPUs (AMD EPYC), summing to 7.2 min.", "r²SCAN single point, 13 runs: from 13 s (44 atoms, 32 k-points) to 1.8 min (132 atoms, 8 k-points, cell with vacuum) on 16 vCPUs, summing to 9.1 min.", "r²SCAN single point, 2 runs (44 atoms): 41 s (24 k-points) and 45 s (6 k-points, cell with vacuum) on 4 vCPUs.", "r²SCAN single point with band energies, 4 runs (cell with vacuum): from 2.1 min (88 atoms, 12 k-points, bands at 22 k-points) to 3.9 min (132 atoms, 8 k-points, bands at 18 k-points) on 16 vCPUs (AMD EPYC), summing to 11 min.", "r²SCAN single point with band energies, 2 runs (44 atoms, bands at 1 k-point): 25 s (8 k-points) and 32 s (18 k-points) on 4 vCPUs (Intel Xeon).", "HSE06 single point with band energies (44 atoms, 8 k-points, bands at 3 k-points): 32 s on 16 vCPUs (AMD EPYC).", "HSE06 single point, 4 runs (cell with vacuum): from 62 s (44 atoms, 6 k-points) to 2.8 min (88 atoms, 3 k-points) on 16 vCPUs (AMD EPYC), summing to 8.3 min.", "Together these used 20 vCPU-hours.", "These runs were for 4 cuts of its faces together."]}}